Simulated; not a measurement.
{"material": "amorphous SiO₂/largely crystalline HfO₂ with an oxide layer of 75% Dy and 25% La", "family": "dipole layers between amorphous silica and largely crystalline hafnia", "design": {"dopant": "La", "codopant": "Dy", "share": 75}, "added_cations_1e14_per_cm2": {"Dy": 5.44, "La": 1.81}, "method": "Learned potentials made this structure. NEP89 quenched the two films, and PET-MAD relaxed them, and then, with every mass set to 25 u, melted the middle of the stack at 5000 K, held it at 3200 K for 4.5 ps, cooled it to 1400 K in 9 ps and then to 100 K, and relaxed it. r²SCAN in our DFT code at 500 eV (PAW, Γ point, dipole correction) then relaxed it for up to 12 steps, towards 0.12 eV/Å. Atoms tagged 0 stayed where the potentials put them, and those tagged 2 moved as one body. The undoped stacks' and crystalline oxides' values were calculated beforehand in our DFT code, with the same PAW files. A threshold shift is the vacuum step of a blank, which is the same stack with a layer of HfO₂, less this stack's. The learned potential is poor for open 4f shells, so it melted Y in place of Dy, and only the DFT relaxation tells the two apart. There Dy is trivalent, with its 4f electrons held in the core, so their levels are left out of the gap.", "check_against_measurements": "This method missed its check: for six elements, differences between mean shifts were 0.32 V off, where 0.25 was allowed and predicting no change gives 0.44. That supports a large change's direction, and not its size. The other quantities are unchecked. Measured with Dy alone, in other stacks: about −0.25 V from a 1 nm cap, of which an unknown share reached the interface (Van Elshocht et al., Journal of Vacuum Science and Technology B 27, 209, 2009).", "limits": "There is no silicon channel, gate metal or fixed charge, and the layer was put at the interface by hand. The potentials have no explicit long-range electrostatics. PET-MAD's energies favour large dipoles more than r²SCAN's do, so it probably exaggerates differences between layers. The slab's free faces can set its gap. The melt's height is fixed by an assumed volume for each oxide, which the added thickness mostly repeats.", "note": "This is one small glass. Its step scatters from glass to glass by 0.6 to 1.2 V, depending on the layer, so only the mean of many is a prediction. A state's shares are as our DFT code divides it among the atoms, and another division would give other shares.", "caution": "Some of these results are doubtful; see the notes after them.", "zero_of_the_shifts": "The blank only adds HfO₂ to HfO₂, which should shift nothing, yet its vacuum step lies 0.26 ± 0.05 V from that of the stack with no layer, for an unknown cause. So the zero of these shifts is unsure by about that much, and those from the blank were mostly more negative than the measured ones.", "threshold_shift_of_all_cells_V": {"mean": -0.403, "standard_error": 0.076, "cells": 128, "mean_from_the_stack_with_no_layer": -0.138}, "r2SCAN": {"vacuum_step_hafnia_less_silica_eV": -0.834, "slab_gap_eV": 4.472, "highest_filled_state_shares": {"O": 0.93, "Si": 0.01, "Hf": 0.01, "Dy": 0.03, "La": 0.02}, "lowest_empty_state_shares": {"O": 0.64, "Si": 0.17, "Hf": 0.04, "Dy": 0.08, "La": 0.07}, "threshold_shift_V": -1.169, "largest_force_left_eV_per_angstrom": 0.257, "dopants": {"Dy": {"effective_coordination_number": 4.91, "oxygen_bond_angstrom": 2.235, "share_of_its_oxygens_on_Si": 0.41, "share_of_its_oxygens_on_Hf": 0.5}, "La": {"effective_coordination_number": 4.78, "oxygen_bond_angstrom": 2.389, "share_of_its_oxygens_on_Si": 0.4, "share_of_its_oxygens_on_Hf": 0.6}}, "Si_O_Si_bridges": 43, "oxygens_on_one_Si": 10, "O_O_bonds": 0}, "structure_from_the_learned_potentials": {"cell_angstrom": [10.5, 10.5, 30.0], "elements": "O O Si O Si Si Si O O O O Si O O O O O O O Si O Si O Si O Si Si O O Si O Si O O O O O Si O O Si O Si Si O O Si O O O O Si Si O O O Si O Si O O O O O O O O Si O Si Si O Hf O O Hf O Hf O O Hf O Hf O O O O O Hf Hf O O Hf O O O O Hf O O Hf O O O O O O O Hf Hf O O O O Hf O Hf O Hf Hf O O Hf Hf Hf O O Hf O O Hf O Hf O O O O Hf O Hf O O O O O O O Dy La O Dy Dy La O O O Dy O O O Dy O Dy O", "tags": "01110001101101101001010101101101101111000100010111111011000110001001110122111111122221211221121121211211112212212122222112221121222221112211212111111111111111111111", "positions_angstrom": [[1.367, 3.552, 9.257], [1.888, 4.04, 11.934], [6.636, 5.192, 9.808], [3.486, 6.493, 12.387], [2.68, 0.043, 7.462], [1.785, 3.06, 7.761], [7.221, 2.867, 6.146], [2.367, 0.159, 13.508], [9.026, 8.656, 11.08], [1.906, 1.447, 7.694], [6.931, 9.946, 11.916], [2.09, 7.145, 12.92], [5.672, 4.278, 8.849], [9.207, 6.445, 15.836], [6.046, 7.358, 12.877], [3.459, 10.0, 8.808], [6.042, 0.428, 14.24], [0.466, 3.497, 6.836], [2.461, 7.602, 8.788], [4.338, 3.528, 14.273], [6.526, 1.433, 5.745], [10.357, 6.7, 16.927], [8.234, 2.994, 7.498], [7.948, 9.855, 10.672], [9.153, 5.465, 6.768], [4.919, 7.119, 11.761], [9.833, 1.189, 11.68], [6.089, 9.77, 6.979], [8.719, 0.773, 10.62], [5.997, 0.574, 12.638], [8.081, 5.749, 9.086], [0.148, 8.998, 11.107], [10.484, 2.534, 11.139], [5.876, 3.805, 6.359], [8.276, 0.786, 17.315], [1.13, 7.95, 11.835], [5.623, 6.225, 10.554], [1.496, 2.966, 10.788], [10.291, 7.312, 8.081], [7.688, 7.738, 7.556], [4.943, 3.433, 7.669], [8.659, 2.435, 15.368], [8.811, 6.591, 7.889], [9.366, 3.856, 6.616], [3.839, 0.305, 6.314], [4.098, 8.331, 10.92], [5.399, 0.698, 6.711], [2.472, 1.705, 11.132], [8.164, 3.997, 13.309], [6.592, 2.05, 12.271], [2.326, 7.948, 14.285], [1.542, 4.421, 13.47], [6.78, 3.634, 12.468], [5.242, 8.067, 8.769], [7.12, 4.252, 11.032], [3.736, 2.237, 13.493], [3.756, 8.474, 9.34], [8.5, 3.417, 5.226], [6.584, 8.789, 8.146], [4.547, 0.384, 11.959], [0.778, 8.003, 16.579], [1.533, 9.385, 7.165], [3.312, 3.668, 7.459], [7.314, 9.8, 9.195], [7.117, 8.59, 15.668], [0.505, 9.265, 9.558], [5.182, 1.82, 7.901], [9.222, 2.96, 13.965], [9.266, 1.53, 13.164], [3.176, 1.065, 12.479], [1.046, 8.33, 8.344], [0.302, 10.413, 11.887], [8.367, 9.699, 23.239], [4.869, 0.635, 24.767], [6.599, 9.339, 19.062], [1.42, 0.212, 19.504], [1.395, 9.437, 21.108], [4.776, 5.526, 19.094], [8.321, 9.422, 21.061], [4.818, 1.668, 20.907], [10.174, 2.786, 20.69], [10.114, 5.567, 22.958], [1.362, 4.448, 23.243], [3.117, 0.311, 22.955], [3.115, 5.559, 22.949], [3.082, 4.237, 19.089], [10.117, 0.316, 22.947], [6.644, 1.455, 19.236], [1.41, 5.428, 19.326], [6.617, 7.035, 24.34], [1.365, 0.633, 24.768], [1.222, 6.926, 20.684], [4.828, 0.294, 19.388], [1.362, 3.075, 24.718], [1.04, 5.494, 17.127], [10.28, 4.157, 19.202], [4.862, 3.077, 24.721], [8.281, 5.254, 19.136], [3.114, 3.033, 22.761], [3.114, 9.484, 19.155], [6.543, 2.851, 20.695], [8.364, 5.887, 24.774], [4.846, 6.922, 20.609], [1.431, 4.21, 21.105], [2.949, 6.791, 18.877], [10.288, 1.493, 19.007], [10.115, 8.29, 22.761], [6.616, 8.288, 22.757], [6.668, 7.998, 20.615], [10.116, 7.037, 24.346], [4.866, 5.886, 24.763], [6.711, 6.621, 18.907], [10.117, 3.04, 22.76], [8.474, 1.667, 20.821], [3.117, 7.032, 24.336], [3.116, 8.284, 22.752], [10.118, 1.783, 24.341], [6.618, 0.316, 22.95], [6.617, 1.781, 24.345], [3.136, 2.859, 20.641], [5.23, 0.646, 17.388], [8.367, 0.634, 24.767], [1.366, 9.698, 23.239], [3.116, 1.782, 24.346], [10.025, 8.079, 20.612], [6.245, 4.023, 18.984], [8.366, 8.329, 24.713], [3.104, 8.072, 20.58], [4.865, 8.327, 24.711], [8.368, 3.075, 24.715], [4.866, 4.444, 23.242], [6.617, 5.563, 22.951], [8.366, 4.45, 23.245], [1.385, 1.641, 20.958], [4.843, 4.199, 21.104], [8.259, 4.198, 20.935], [1.368, 8.327, 24.712], [4.867, 9.698, 23.239], [8.357, 3.945, 17.597], [8.425, 0.272, 19.309], [1.368, 5.886, 24.769], [1.305, 0.723, 16.263], [6.611, 3.037, 22.764], [10.142, 9.494, 19.18], [3.96, 8.8, 16.414], [8.429, 6.872, 20.731], [0.268, 3.552, 14.105], [7.972, 0.076, 15.248], [3.708, 0.561, 15.775], [9.823, 6.689, 18.537], [0.881, 9.561, 14.867], [5.846, 8.15, 17.246], [10.335, 2.758, 17.057], [5.492, 4.207, 13.308], [4.932, 3.038, 15.682], [1.059, 5.946, 13.401], [8.017, 7.424, 14.208], [9.329, 9.194, 14.271], [4.785, 6.144, 17.16], [4.878, 9.413, 21.071], [2.851, 6.991, 16.403], [2.904, 4.398, 14.419], [6.633, 2.56, 17.229], [3.059, 1.466, 19.063]]}, "structure_after_r2SCAN": {"cell_angstrom": [10.5, 10.5, 30.0], "elements": "O O Si O Si Si Si O O O O Si O O O O O O O Si O Si O Si O Si Si O O Si O Si O O O O O Si O O Si O Si Si O O Si O O O O Si Si O O O Si O Si O O O O O O O O Si O Si Si O Hf O O Hf O Hf O O Hf O Hf O O O O O Hf Hf O O Hf O O O O Hf O O Hf O O O O O O O Hf Hf O O O O Hf O Hf O Hf Hf O O Hf Hf Hf O O Hf O O Hf O Hf O O O O Hf O Hf O O O O O O O Dy La O Dy Dy La O O O Dy O O O Dy O Dy O", "tags": "01110001101101101001010101101101101111000100010111111011000110001001110122111111122221211221121121211211112212212122222112221121222221112211212111111111111111111111", "positions_angstrom": [[1.367, 3.552, 9.257], [1.844, 4.144, 11.882], [6.618, 5.23, 9.784], [3.428, 6.548, 12.373], [2.68, 0.043, 7.462], [1.785, 3.06, 7.761], [7.221, 2.867, 6.146], [2.18, 0.567, 13.653], [8.964, 8.712, 11.102], [1.906, 1.447, 7.694], [6.844, 10.031, 11.902], [2.008, 7.225, 12.831], [5.672, 4.278, 8.849], [9.14, 6.623, 15.591], [5.998, 7.43, 12.836], [3.459, 10.0, 8.808], [6.054, 0.674, 14.209], [0.466, 3.497, 6.836], [2.461, 7.602, 8.788], [4.336, 3.733, 14.174], [6.526, 1.433, 5.745], [10.233, 6.924, 16.714], [8.234, 2.994, 7.498], [7.892, 9.913, 10.689], [9.153, 5.465, 6.768], [4.873, 7.146, 11.746], [9.827, 1.209, 11.684], [6.089, 9.77, 6.979], [8.696, 0.811, 10.635], [5.911, 0.677, 12.623], [8.081, 5.749, 9.086], [0.089, 9.02, 11.084], [10.474, 2.559, 11.149], [5.876, 3.805, 6.359], [8.02, 1.058, 17.156], [1.055, 7.901, 11.685], [5.581, 6.235, 10.545], [1.476, 3.014, 10.791], [10.291, 7.312, 8.081], [7.688, 7.738, 7.556], [4.943, 3.433, 7.669], [8.636, 2.649, 15.309], [8.811, 6.591, 7.889], [9.366, 3.856, 6.616], [3.839, 0.305, 6.314], [4.078, 8.366, 10.912], [5.399, 0.698, 6.711], [2.471, 1.779, 11.133], [8.149, 4.03, 13.183], [6.454, 2.135, 12.117], [2.176, 8.167, 14.095], [1.514, 4.53, 13.416], [6.75, 3.693, 12.378], [5.242, 8.067, 8.769], [7.149, 4.294, 10.963], [3.794, 2.432, 13.395], [3.756, 8.474, 9.34], [8.5, 3.417, 5.226], [6.584, 8.789, 8.146], [4.416, 0.36, 12.088], [0.678, 8.213, 16.449], [1.533, 9.385, 7.165], [3.312, 3.668, 7.459], [7.314, 9.8, 9.195], [7.038, 8.827, 15.575], [0.505, 9.265, 9.558], [5.182, 1.82, 7.901], [9.211, 3.058, 13.883], [9.256, 1.583, 13.165], [3.122, 1.217, 12.538], [1.046, 8.33, 8.344], [0.299, 10.429, 11.863], [8.196, 10.148, 22.973], [4.698, 1.084, 24.5], [6.477, 9.743, 18.921], [1.248, 0.624, 18.959], [1.217, 9.882, 20.761], [4.633, 5.958, 18.868], [8.19, 9.844, 20.837], [4.652, 2.104, 20.703], [10.015, 3.156, 20.449], [9.943, 6.016, 22.691], [1.191, 4.897, 22.977], [2.946, 0.76, 22.688], [2.944, 6.007, 22.682], [2.921, 4.645, 18.825], [9.946, 0.765, 22.68], [6.439, 1.887, 18.984], [1.253, 5.828, 19.146], [6.446, 7.483, 24.073], [1.194, 1.082, 24.501], [1.054, 7.343, 20.464], [4.699, 0.676, 19.234], [1.191, 3.524, 24.451], [0.89, 5.704, 16.906], [10.107, 4.566, 19.02], [4.69, 3.526, 24.455], [8.086, 5.686, 18.927], [2.943, 3.482, 22.495], [3.0, 9.885, 18.854], [6.37, 3.298, 20.441], [8.193, 6.336, 24.507], [4.661, 7.379, 20.347], [1.291, 4.625, 20.859], [2.761, 7.186, 18.626], [10.027, 1.923, 18.756], [9.944, 8.739, 22.494], [6.444, 8.737, 22.49], [6.528, 8.375, 20.393], [9.945, 7.486, 24.079], [4.695, 6.334, 24.496], [6.541, 7.046, 18.706], [9.946, 3.489, 22.493], [8.268, 2.104, 20.599], [2.946, 7.481, 24.07], [2.945, 8.733, 22.486], [9.946, 2.232, 24.075], [6.446, 0.764, 22.683], [6.446, 2.23, 24.078], [2.983, 3.258, 20.352], [5.171, 0.634, 17.197], [8.196, 1.082, 24.501], [1.195, 10.147, 22.972], [2.945, 2.23, 24.079], [9.897, 8.545, 20.369], [6.129, 4.458, 18.717], [8.194, 8.778, 24.446], [2.898, 8.518, 20.315], [4.694, 8.775, 24.444], [8.197, 3.524, 24.448], [4.694, 4.893, 22.976], [6.446, 6.012, 22.685], [8.195, 4.899, 22.978], [1.265, 2.064, 20.507], [4.684, 4.652, 20.822], [8.063, 4.644, 20.705], [1.197, 8.776, 24.445], [4.696, 10.147, 22.972], [8.243, 4.364, 17.354], [8.238, 0.66, 19.118], [1.197, 6.335, 24.502], [1.161, 0.849, 16.678], [6.44, 3.485, 22.497], [9.941, 9.893, 18.874], [3.603, 9.188, 16.097], [8.308, 7.3, 20.47], [0.262, 3.632, 14.052], [7.943, 0.28, 15.169], [3.458, 1.016, 15.938], [9.682, 7.004, 18.281], [0.843, 9.753, 14.911], [5.563, 8.752, 17.043], [10.256, 3.337, 16.921], [5.504, 4.37, 13.209], [4.898, 3.312, 15.61], [1.006, 6.038, 13.388], [7.932, 7.67, 14.105], [9.331, 9.376, 14.227], [4.67, 6.615, 16.945], [4.682, 9.849, 20.838], [2.743, 7.249, 16.198], [2.874, 4.531, 14.355], [6.639, 2.912, 17.01], [3.033, 1.887, 18.682]]}, "notes_on_the_results": {"known_limit": "Where our DFT code holds a lanthanide's 4f shell in the core, it uses pslibrary's PAW files with an added f projector. That projector was set by agreement with VASP, so a repeat in VASP isn't wholly independent. "}, "run_times": ["melt and quench of 2 cells with the learned potential PET-MAD, 64 runs (164 atoms): 2,496 to 7,906 s each on 4 vCPUs (AMD EPYC, Intel Xeon).", "r²SCAN relaxation in our DFT code, 128 runs (164 atoms): 144 to 1,318 s each on 16 vCPUs (AMD EPYC, Intel Xeon).", "HSE06 single point in our DFT code, 4 runs (164 atoms): 440 to 667 s each on 16 vCPUs (AMD EPYC)."]}